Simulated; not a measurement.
{"formula": "MoSe2", "space_group": "P6_3/mmc", "property": "point defect", "of": {"defect": "Se vacancy"}, "method": {"name": "DD-RSH-CAM supercell at one k-point, with the atoms held where r²SCAN+rVV10 left them after a search in PBEsol, and corrected for its size", "program": "VASP 6.6.1, with our DFT code for the band gap and the permittivities, and pydefect 0.10.1 for the correction", "known_error": "Seven anion vacancies' levels were 0.2 eV from measured ones on average."}, "notes": ["Charges from +2 to −2 were calculated, in a supercell of 54 atoms whose images lie 9.9 Å apart. There, at one mean-value k-point, away from Γ, VASP relaxed nine defect structures with PBEsol, and then, with r²SCAN+rVV10, the best at each charge that the defect held. A relaxation stops, often at its first step in the second functional, once it is predicted to gain under 4 meV more in the first or 8 meV in the second, and that gain is counted. One that runs out of steps may have up to 50 meV left. The size correction (after Kumagai and Oba) uses a static permittivity of 6.5 to 16.3 by axis.", "VASP then ran DD-RSH-CAM on three of the defect's structures and on the perfect cell, with the atoms held. Those are the states that were stable in r²SCAN or might become so, and the hybrid hasn't tested any other charge. The valence-band top is the perfect cell's highest level, moved by r²SCAN's step from its k-point to the true top, and the gap of 1.4 eV is DD-RSH-CAM's by our DFT code. DD-RSH-CAM's share of exact exchange falls from 100% at short range to 8% at long range, which is the inverse of the crystal's electronic permittivity, and is half way between at 0.4 Å. Where a band edge is made of d levels whose shell isn't full, DD-RSH-CAM's gap can be far too wide: by 1 to 3 eV in the monoxides from MnO to NiO (Liu et al., 2020, J. Phys.: Condens. Matter 32, 015502). In our tests it is 0.7 eV too wide in TiO₂, whose shell is empty, and in LiCoO₂, whose cobalt has no moment, it is 6.5 eV where HSE06 gives 4.2.", "The remaining notes are on the crystal's structure and ground state.", "A real form can lie above another if it is made at high pressure or temperature. DFT can also misrank two forms, as r²SCAN puts rutile above anatase, and hcp Co above bcc."], "caution": "Some of these results are doubtful; see the notes after them.", "structure": {"cell": {"a": 3.309, "c": 13.224}, "sites": [["Mo", "2b", 0, 0, 0.25], ["Se", "4f", "1/3", "2/3", 0.1248]], "relaxed_in": "r²SCAN+rVV10", "starting_structure": "a calculated one from the Materials Project"}, "values": {"host_band_gap_eV": 1.45, "stable_charges": [0, -1], "transition_levels": [{"charges": "0/-1", "above_valence_band_eV": 0.88, "below_conduction_band_eV": 0.57}]}, "ground_state": {"method": "r²SCAN+rVV10", "program": "our DFT code", "energy_above_hull_meV_per_atom": 6, "magnetic_order": "none"}, "notes_on_the_results": {"notes": ["The perfect crystal gains by a distortion that a defect or a carrier set off in another calculation, so it is probably unstable at 0 K, and these numbers are for the undistorted form.", "As the Fermi level rises through the gap, the defect's charge goes from 0 to −1. (0/−1) lies 0.88 eV above the valence-band top and 0.57 eV below the conduction-band bottom. No positive state was found to be stable in the gap.", "Counting from the valence-band top, the study from r²SCAN+rVV10's energies, in HSE06's gap of 1.5 eV, has (0/−1) at 0.99 eV. That puts (0/−1) 0.48 eV below HSE06's conduction-band bottom.", "At a charge of 0, its 3 nearest Mo (at first 2.53 Å away) move about 0.05 Å inwards. At a charge of −1, with one unpaired electron and 79% of the atoms' spin on three Mo, its 3 nearest Mo (at first 2.53 Å away) move about 0.05 Å inwards.", "The remaining notes are on the crystal's structure and ground state.", "The crystal lies 6 meV per atom above another structure of this formula, one from the Materials Project in space group R3m.", "At its size, the gap in r²SCAN+rVV10 is typically 20 to 40% too narrow, by our tests, and can be under half the real one."]}, "run_times": {"this_property": ["Our DFT code, r²SCAN DFPT permittivity and Born charges with their ground state (6 atoms, 128 k-points, 128-point k-mesh for the density and further k-points of its own for the field's response): 27 s on 4 vCPUs (Intel Xeon 6975P-C).", "Our DFT code, RPA@r²SCAN dielectric matrix at one q-point with its ground state (6 atoms, 9 k-points, 1,126 empty bands, 150 eV screening cutoff): 11 s on 16 vCPUs (Intel Xeon).", "Our DFT code, DD-RSH-CAM single point (6 atoms, 128 k-points): 19 s on 16 vCPUs (AMD EPYC).", "Our DFT code, DD-RSH-CAM's screened stand-in single point with band energies (6 atoms, 128 k-points, bands at 3 k-points): 21 s on 16 vCPUs (AMD EPYC).", "Our DFT code, r²SCAN single point, 2 runs (6 atoms): 4 s (98 k-points) and 5 s (363 k-points) on 4 vCPUs (Intel Xeon).", "Our DFT code, r²SCAN single point with band energies, 4 runs (6 atoms): from 3 s (98 k-points, bands at 22 k-points) to 7 s (98 k-points, bands at 70 k-points) on 4 vCPUs, summing to 19 s.", "Our DFT code, HSE06 single point with band energies (6 atoms, 128 k-points, bands at 3 k-points): 32 s on 16 vCPUs (AMD EPYC).", "Our DFT code, r²SCAN DFPT Γ-point phonons, permittivity and Born charges with their ground state (6 atoms, 128 k-points, 128-point k-mesh for the density and further k-points of its own for the field's response): 53 s on 4 vCPUs (AMD EPYC).", "pydefect, finite-size charge corrections, 11 runs: 2 to 3 s each on 4 vCPUs, summing to 23 s.", "Its runs, timed or not, include those on the perfect crystal, and the semilocal search for the defect's structures."]}}